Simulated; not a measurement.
{"what": "The passage of one Rh atom through graphene with no defect.", "series": ["Metals through graphene with no defect (the metal changes)", "Rh through graphene with no defect, under biaxial tension (the strain changes)", "Rh through openings in graphene (the opening changes)", "Rh through sheets with no defect (the sheet changes)"], "method": "Plane-wave PAW DFT in our DFT code, with a smooth cutoff about 450 eV, Gaussian smearing of 0.05 eV, a dipole correction and a search for lower electronic states at each minimum and top. Structures, and every value that names no other method, are from r²SCAN+rVV10 on a shifted 2×2 k-mesh, at its own lattice constant. The values of HSE06+rVV10, rev-vdW-DF2, RPBE are single points at those structures, and not their own minima or saddles. HSE06's rVV10 has our DFT code's own fitted damping. RPBE has no dispersion. Each value under energies includes the change that r²SCAN+rVV10 gave on a shifted 4×4 k-mesh. The periodic cell is neutral, with one guest, and the sheet free-standing, with no substrate, metal film or field. Energies are static, with no zero-point or thermal terms, and with collinear spin and no spin–orbit coupling.", "search": "The learned potential PET-MAD-S 1.6 proposed the structures: it dropped the atom on up to ten spots of each face (or of one, where they're alike) and put it at 16 random places in the sheet, all within 2.3 Å of the cell's middle, and relaxed 8 ways through, of which 2 had their minima relaxed in DFT. The minima and tops given here were then relaxed in r²SCAN+rVV10, with every atom free and the cell fixed, the tops by a climbing elastic band. The atom was also dropped on any of the usual sites that those lacked in r²SCAN+rVV10 itself. The path is the lowest over all those hops, which may be joined through copies by symmetry. Hops that looked far lower than the highest weren't climbed. No path was tried on which the atom stays behind in place of one of the sheet's, so a lower route may exist.", "lab_check": "The barriers are unchecked, as we found no measured one for a metal's passage through a known opening. Against related measurements, mostly on supported sheets or bulk crystals, r²SCAN+rVV10 missed two of our marks. Taking a top under the free atom's energy plus 0.3 eV as passable, it gave 4 of 5 reported outcomes (3 of them inferred with DFT's help), but not the only one that was blocked, Au at bilayer silica. For K on graphene it gave a binding 46% (0.46 eV) stronger, and a height just over 7% lower, than those on graphite, against marks of 25% and 7%. It met our marks on 6 bond lengths in graphene's holes (1.2% off on average; 4 are EXAFS fits of N-doped carbon powders) and on adatoms' sites and magnetism (5 of 6 right, but not Co's site).", "known_errors": "The search can miss a lower path or minimum. A second one, with other random starts and twice the effort, moved 5 of 58 random cases' barriers by over 0.1 eV: one down by 0.4 eV (53%), and four up by 8 to 14%. Another learned potential led DFT to a barrier over 0.1 eV lower in 2 of 27 (by 4 to 5%), and to such a deeper minimum in 1 of 28 (by 7% of its binding). Cells about twice as large moved 10 barriers by 0.05 eV on average (1.5% of their mean, but 45% of the smallest), and their binding energies by up to 7%, though the cases that depend most on the k-mesh weren't among them. In 4 cases VASP, on the same structures, differed by up to 0.02 eV in the barrier (at most 8%) and up to 0.13 eV in the binding energy (29% of that one).", "definitions": "A minimum counts if the guest has pulled none of the sheet's atoms from its place, or else only where no other was found. A landing is the lowest such one that an atom dropped from that side relaxed into, which can lie within the sheet, or at which the proposed paths stopped at over 0.5 Å from the middle on that side, if the way from there has the same top. A barrier is the path's top over that landing, so it leaves out the energy to get away again afterwards. The binding energy is the free atom's and the empty sheet's, less that of the deepest minimum that counts, which needn't lie on the path. A height is over the sheet's middle plane, as that lies about the atom. The solid metal is fcc Rh.", "empty_sheet": {"cell": "C72", "unstrained_lattice_constant_A": 2.455, "faces_are_alike": true, "widest_straight_channel_radius_to_the_nuclei_A": 1.42, "buckling_A": 0.02, "cell_moment_muB": {"r²SCAN+rVV10": 0.0, "HSE06+rVV10": 0.0, "rev-vdW-DF2": 0.0, "RPBE": 0.0}, "work_function_of_the_upper_face_eV": 4.26}, "free_atom_moment_muB": {"r²SCAN+rVV10": 3.0, "HSE06+rVV10": 3.0, "rev-vdW-DF2": 3.0, "RPBE": 3.0}, "outcome": "In r²SCAN+rVV10 the cell's moment is 1 μB at the upper landing and 3 at the top, so the barrier assumes that the spin changes freely on the way.", "energies": {"barrier_from_above_eV": {"r²SCAN+rVV10": 8.46, "HSE06+rVV10": 9.33, "rev-vdW-DF2": 8.14, "RPBE": 7.94}, "binding_energy_eV": {"r²SCAN+rVV10": 1.39, "HSE06+rVV10": 1.27, "rev-vdW-DF2": 1.77, "RPBE": 0.9}, "top_over_the_free_atom_eV": {"r²SCAN+rVV10": 7.07, "HSE06+rVV10": 8.06, "rev-vdW-DF2": 6.37, "RPBE": 7.03}, "deepest_minimum_over_the_solid_metal_eV": {"r²SCAN+rVV10": 4.4}, "top_over_the_solid_metal_eV": {"r²SCAN+rVV10": 12.86}}, "agreement": {"barrier_from_above": "The 4 functionals span 1.39 eV (16% of r²SCAN+rVV10's value), and agree on the sign.", "binding_energy": "The 4 functionals span 0.87 eV (63% of r²SCAN+rVV10's value), and agree on the sign.", "top_over_the_free_atom": "The 4 functionals span 1.69 eV (24% of r²SCAN+rVV10's value), and agree on the sign."}, "rates": {"about": "log₁₀ of the passages a second of an atom at the upper landing, by Arrhenius's law with an assumed, and not calculated, attempt frequency of 10¹³ per second. It leaves out getting away on the far side, and the atom's leaving by easier ways.", "at_100_C": {"r²SCAN+rVV10": -101.3, "HSE06+rVV10": -113.0, "rev-vdW-DF2": -96.9, "RPBE": -94.2, "spread_in_decades": 18.8}, "at_400_C": {"r²SCAN+rVV10": -50.3, "HSE06+rVV10": -56.9, "rev-vdW-DF2": -47.9, "RPBE": -46.4, "spread_in_decades": 10.4}}, "landing_from_above": {"height_A": 1.8, "nearest_neighbours_A": {"C": [2.28, 2.28, 2.31, 2.31, 2.31, 2.31]}, "guest_hirshfeld_moment_muB": 0.86, "guest_bader_charge_e": 0.33, "largest_move_of_a_sheet_atom_A": 0.04, "cell_moment_muB": {"r²SCAN+rVV10": 1.0, "HSE06+rVV10": 1.0, "rev-vdW-DF2": 1.0, "RPBE": 1.0}, "work_function_of_the_upper_face_eV": 3.91}, "top_of_the_path": {"height_A": 0.47, "nearest_neighbours_A": {"C": [1.92, 1.96, 2.01, 2.07]}, "guest_hirshfeld_moment_muB": 0.94, "guest_bader_charge_e": 0.64, "sheet_bonds_opened": ["C–C from 1.42 to 3.08 Å", "C–C from 1.42 to 3.40 Å"], "largest_move_of_a_sheet_atom_A": 2.2, "cell_moment_muB": {"r²SCAN+rVV10": 3.0, "HSE06+rVV10": 3.0, "rev-vdW-DF2": 2.99, "RPBE": 3.0}, "work_function_of_the_upper_face_eV": 4.73, "energy_of_bending_the_sheet_alone_eV": 13.61}, "path": {"about": "From above to below, in r²SCAN+rVV10, without the finer mesh. Energies count from the landing from above, and the images' include the smearing's entropy.", "steps": [{"minimum_eV": 0.0, "height_A": 1.8, "nearest_neighbours_A": {"C": [2.28, 2.28, 2.31, 2.31, 2.31, 2.31]}}, {"hop": "climbed", "top_eV": 8.47, "images_height_A": [1.8, 1.84, 1.62, 0.47, -1.16, -1.48, -1.86, -2.03, -1.8], "images_eV": [0.0, 0.04, 5.52, 8.47, 6.19, 4.73, 0.09, 0.11, 0.0], "images_cell_moment_muB": [1.0, 1.0, 1.0, 3.0, 1.0, 1.0, 1.0, 1.0, 1.0]}, {"minimum_eV": 0.0, "height_A": -1.8, "nearest_neighbours_A": {"C": [2.28, 2.28, 2.31, 2.31, 2.31, 2.31]}}], "higher_paths_tops_eV": [10.47]}, "structures": {"about": "Cartesian positions in Å, from r²SCAN+rVV10, of the guest and of 24 of the sheet's atoms about its way.", "cell": [[14.728, 0.0, 0.0], [-7.364, 12.755, 0.0], [0.0, 0.0, 14.0]], "empty": ["C 0.00 1.42 0.00", "C 1.23 0.71 0.01", "C 0.00 2.83 0.00", "C 2.45 -2.83 0.00", "C 1.23 -0.71 0.01", "C 2.45 -1.42 0.01", "C 2.45 1.42 0.01", "C 3.68 0.71 0.01", "C 3.68 -0.71 0.01", "C -3.68 -3.54 0.00", "C -3.68 0.71 0.00", "C -1.23 -4.96 0.00", "C -2.45 -2.83 0.00", "C -1.23 -3.54 0.00", "C -3.68 -0.71 0.00", "C -2.45 -1.42 0.00", "C -2.45 1.42 0.00", "C -1.23 0.71 0.00", "C -2.45 2.83 -0.01", "C 1.23 -4.96 0.00", "C 0.00 -2.83 0.01", "C 1.23 -3.54 0.00", "C -1.23 -0.71 0.00", "C 0.00 -1.42 0.01"], "landing_from_above": ["Rh 0.00 0.00 1.81", "C 0.00 1.43 0.00", "C 1.24 0.72 0.00", "C 0.00 2.85 -0.01", "C 2.46 -2.84 0.02", "C 1.23 -0.71 0.03", "C 2.47 -1.42 0.03", "C 2.47 1.43 -0.01", "C 3.69 0.71 0.01", "C 3.69 -0.71 0.02", "C -3.68 -3.55 -0.02", "C -3.69 0.71 0.02", "C -1.23 -4.96 -0.02", "C -2.46 -2.84 -0.02", "C -1.23 -3.55 -0.02", "C -3.69 -0.71 0.00", "C -2.47 -1.43 -0.01", "C -2.47 1.42 0.03", "C -1.23 0.71 0.03", "C -2.46 2.84 0.02", "C 1.23 -4.96 0.00", "C 0.00 -2.85 -0.01", "C 1.23 -3.55 0.01", "C -1.24 -0.72 0.00", "C 0.00 -1.43 0.00"], "top_of_the_path": ["Rh -0.81 -1.76 0.83", "C 0.04 1.51 0.45", "C 1.24 0.78 0.43", "C 0.00 2.87 0.11", "C 2.39 -2.82 0.15", "C 1.27 -0.60 0.91", "C 2.42 -1.43 0.47", "C 2.45 1.42 0.13", "C 3.68 0.70 0.16", "C 3.65 -0.73 0.27", "C -3.73 -3.60 -0.42", "C -3.64 0.67 0.28", "C -1.25 -5.04 -0.53", "C -2.50 -2.90 -0.49", "C -1.26 -3.64 -0.60", "C -3.65 -0.76 0.03", "C -2.47 -1.52 -0.18", "C -2.44 1.43 0.51", "C -1.16 0.90 0.97", "C -2.46 2.82 0.24", "C 1.21 -4.99 -0.28", "C -0.04 -2.94 -0.47", "C 1.19 -3.56 -0.20", "C -0.85 -0.04 1.97", "C 0.37 -0.68 2.04"]}, "run_times": ["relaxation with r²SCAN+rVV10 in our DFT code (2 atoms): 4 s on 8 vCPUs (AMD EPYC).", "starting structures, relaxed by the learned potential PET-MAD-S 1.6 (72 atoms): 62 s on 4 vCPUs (AMD EPYC).", "r²SCAN+rVV10 relaxations in our DFT code, with searches for lower electronic states, 8 runs (72 to 73 atoms): 69 to 352 s each on 16 vCPUs (AMD EPYC).", "a search for resting places and paths, by the learned potential PET-MAD-S 1.6 (73 atoms): 1,126 s on 8 vCPUs (AMD EPYC).", "r²SCAN+rVV10 climbing elastic band in our DFT code, with a search for lower electronic states at its top, 2 runs (73 atoms): 1,383 to 1,811 s each on 16 vCPUs (AMD EPYC).", "single points in our DFT code, with searches for lower electronic states, by r²SCAN+rVV10, rev-vdW-DF2, RPBE, 4 runs (1 to 73 atoms): 60 to 425 s each on 16 vCPUs (AMD EPYC).", "HSE06+rVV10 single point in our DFT code, started from r²SCAN+rVV10's, with searches for lower electronic states, 3 runs (1 to 73 atoms): 14 to 34 s each on one H200.", "single points in our DFT code, with searches for lower electronic states, by r²SCAN+rVV10 (72 atoms): 149 s on 16 vCPUs (AMD EPYC).", "HSE06+rVV10 single point in our DFT code, started from r²SCAN+rVV10's, with searches for lower electronic states (72 atoms): 23 s on one H100.", "r²SCAN+rVV10 relaxation of the solid metal in our DFT code (1 atoms): 10 s on 8 vCPUs (AMD EPYC)."]}